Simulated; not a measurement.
{"formula": "Ag2Ga2TeSe3", "space_group": "C2", "property": "Seebeck coefficient against doping and temperature", "of": {"carriers": "electrons"}, "method": {"name": "Boltzmann equation at a constant relaxation time, on r²SCAN's bands with spin–orbit coupling and without rVV10", "program": "The DFT code and BoltzTraP2 26.3.1", "known_error": "In our tests on 18 doped crystals with gaps under 1 eV in r²SCAN, it missed 76 measured coefficients by 24 μV/K in the median, and nine in ten by under 100."}, "notes": ["BoltzTraP2 interpolated the bands from 377 k-points that symmetry leaves distinct, and misses further points near the edges by about 2 meV.", "Each mass is that of one parabolic band with as many electrons and the same conductivity or Seebeck coefficient. Those are of the electrons alone, and count the undoped crystal's own among them.", "The values without an axis are for grains of all orientations side by side. In so low a symmetry the axes are the conductivity's principal ones, which are found anew at each doping and temperature.", "While one sign of carrier conducts, the coefficient depends on how the relaxation time changes with energy, and not on its length. The second set of values has scattering in proportion to the density of states, which in doped crystals missed measurements by more, nearly always falling short, and sometimes had the wrong sign.", "The highest power factor is sought among the dopings of 10¹⁷ to 10²¹ per cm³ that give the coefficient the carriers' own sign, and leave the Fermi level within 0.5 eV of the gap.", "Doping only moves the Fermi level in the static crystal's bands, which is crude at 10²¹ per cm³. Phonon drag and polarons are left out, and whether the crystal can be so doped or so heated isn't calculated.", "The remaining notes are on the crystal's structure and ground state.", "r²SCAN+rVV10 puts Cu's and Ag's filled d levels too high, so such a compound's gap is typically 0.6 to 1.1 eV too narrow, and can close."], "caution": "Some of these results are doubtful; see the notes after them.", "values": {"net_doping_per_cm3": [1e+18, 1e+19, 1e+20, 1e+21], "seebeck_coefficient_microvolt_per_K": {"300 K": [-203, -68, null, null], "600 K": [-294, -126, -42, null], "900 K": [-346, -174, -64, null]}, "seebeck_coefficient_with_scattering_by_density_of_states_microvolt_per_K": {"300 K": [-152, -31, null, null], "600 K": [-232, -71, 0, null], "900 K": [-282, -107, -4, null]}, "seebeck_coefficient_by_axis_microvolt_per_K": {"best conducting": {"300 K": [-202, -67, null, null], "600 K": [-293, -125, -42, null], "900 K": [-345, -172, -63, null]}, "second": {"300 K": [-203, -68, null, null], "600 K": [-294, -126, -42, null], "900 K": [-347, -174, -64, null]}, "third": {"300 K": [-204, -68, null, null], "600 K": [-295, -128, -42, null], "900 K": [-348, -175, -64, null]}}, "conductivity_over_relaxation_time_1e18_per_ohm_m_s": {"300 K": [0.26, 2.2, null, null], "600 K": [0.23, 2.0, 12, null], "900 K": [0.21, 1.9, 12, null]}, "conductivity_over_relaxation_time_by_axis_1e18_per_ohm_m_s": {"best conducting": {"300 K": [0.28, 2.3, null, null], "600 K": [0.25, 2.2, 13, null], "900 K": [0.23, 2.0, 12, null]}, "second": {"300 K": [0.26, 2.2, null, null], "600 K": [0.23, 2.0, 12, null], "900 K": [0.21, 1.9, 12, null]}, "third": {"300 K": [0.24, 2.0, null, null], "600 K": [0.21, 1.9, 12, null], "900 K": [0.2, 1.7, 11, null]}}, "undoped_seebeck_coefficient_microvolt_per_K": {"600 K": -478, "900 K": -341}, "undoped_seebeck_coefficient_with_scattering_by_density_of_states_microvolt_per_K": {"600 K": -657, "900 K": -428}, "undoped_seebeck_coefficient_by_axis_microvolt_per_K": {"best conducting": {"600 K": -447, "900 K": -338}, "second": {"600 K": -491, "900 K": -343}, "third": {"600 K": -502, "900 K": -343}}, "undoped_conductivity_over_relaxation_time_1e18_per_ohm_m_s": {"600 K": 0.0015, "900 K": 0.04}, "undoped_conductivity_over_relaxation_time_by_axis_1e18_per_ohm_m_s": {"best conducting": {"600 K": 0.0017, "900 K": 0.043}, "second": {"600 K": 0.0015, "900 K": 0.04}, "third": {"600 K": 0.0014, "900 K": 0.037}}, "undoped_carriers_of_each_sign_per_cm3": {"600 K": 5600000000000000.0, "900 K": 1.7e+17}, "fermi_level_above_the_conduction_band_bottom_eV": {"300 K": [0.02, 0.15, null, null], "600 K": [-0.04, 0.13, 0.5, null], "900 K": [-0.12, 0.09, 0.48, null]}, "conductivity_mass_in_electron_masses": {"300 K": [0.11, 0.13, null, null], "600 K": [0.12, 0.14, 0.23, null], "900 K": [0.14, 0.15, 0.24, null]}, "seebeck_mass_in_electron_masses": {"300 K": [0.099, 0.11, null, null], "600 K": [0.1, 0.11, 0.15, null], "900 K": [0.11, 0.12, 0.16, null]}, "highest_power_factor_over_relaxation_time_1e10_W_per_m_K2_s": {"300 K": 1.2, "600 K": 3.3, "900 K": 5.9}, "doping_at_that_power_factor_per_cm3": {"300 K": 3e+18, "600 K": 9e+18, "900 K": 2e+19}, "seebeck_coefficient_at_that_power_factor_microvolt_per_K": {"300 K": -133, "600 K": -133, "900 K": -135}, "gap_of_these_bands_eV": 0.78}, "structure": {"cell": {"a": 12.629, "b": 6.01, "c": 6.144, "beta": 117.71}, "sites": [["Ag", "4c", 0.1343, 0, 0.8754], ["Ga", "4c", 0.1276, 0.4748, 0.3867], ["Te", "2a", 0, 0.7146, 0], ["Se", "2b", 0, 0.2561, 0.5], ["Se", "4c", 0.251, 0.2306, 0.286]], "relaxed_in": "r²SCAN+rVV10", "starting_structure": "a calculated one from the Materials Project"}, "ground_state": {"method": "r²SCAN+rVV10", "program": "dft", "energy_above_hull_meV_per_atom": 12, "magnetic_order": "none"}, "notes_on_the_results": {"notes": ["The bands have a gap of 0.78 eV, against a gap of 0.85 eV without spin–orbit coupling.", "Within 0.3 eV of their bottom, the conduction bands have minima at Γ (one valley).", "The undoped values hang on the gap, and the coefficient above all on the assumption that electrons and holes have the same relaxation time. At 600 K they hold only for a perfect crystal, since a real one's defects can outnumber so few carriers. At 300 K the gap is too wide for the sums to give them.", "A null Seebeck coefficient at one doping is where the Fermi level would lie over 0.5 eV beyond the gap, which wasn't calculated."]}, "run_times": {"this_property": ["r²SCAN single point, 2 runs (8 atoms): 11 s (48 k-points) and 19 s (200 k-points) on 4 vCPUs.", "r²SCAN single point with band energies, 2 runs (8 atoms, 120 k-points): 8 s (bands at 5 k-points) and 81 s (bands at 194 k-points) on 4 vCPUs.", "r²SCAN+SOC single point with band energies, 4 runs (8 atoms, 96 k-points): from 67 s (bands at 40 k-points) to 6.1 min (bands at 131 k-points) on 4 vCPUs, summing to 11 min.", "BoltzTraP2, band interpolation and Boltzmann transport (8 atoms, 10 bands, 377 irreducible k-points): 19 s on 4 vCPUs (AMD EPYC).", "BoltzTraP2, band interpolation and search for valleys (8 atoms, 10 bands, 377 irreducible k-points): 22 s on 4 vCPUs (AMD EPYC).", "Together these used 54 vCPU-minutes."]}}